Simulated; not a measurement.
{"material": "amorphous Ga₂O₃", "defect": "Sn in place of Ga", "method": "These results are calculated by density functional theory, in the hybrid HSE06 unless a key names another functional. The film is modelled by 6 periodic cells, with no surface, which were chosen from 8 for a low energy and a wide gap. First the learned potential PET-MAD-S 1.6 quenched them from the melt at about 50 K/ps, with springs to keep hot anions from pairing. r²SCAN then aged each by keeping whichever of over 100 local disturbances lowered it, and r²SCAN+rVV10 relaxed it to zero stress. Plain r²SCAN then relaxed its atoms once more. Each site is a random Ga atom of a cell. The film only relaxes about the defect, and isn't melted or annealed with it, so an impurity that was there during growth may be bonded otherwise. Our plane-wave PAW DFT code relaxed each charge at fixed volume and spin, first in r²SCAN (500 eV) from distorted starts and from the neighbouring charges' structures, and then in HSE06 (450 eV) from the best of those, at the k-point (¼, ¼, ¼), with Γ too for the band edges. Spin–orbit coupling and zero-point motion are left out. Charged cells have Kumagai and Oba's correction, and vertical levels that of Gake et al., both in our own code, with the film's dielectric constants from perturbation theory in r²SCAN, at Γ in one to three of its cells.", "known_error": "In our tests, mostly on vacancies, H and main-group guests in oxides and nitrides, a site's thermodynamic level in HSE06 moved by 0.05 eV in VASP at the same structures (root mean square), by 0.2 in a cell four times as large, and by 0.2 with 60% more starts, which moved a mean of six sites by 0.1. Most hardly moved, and a few by 1 eV or more. Those starts moved HSE06's vertical levels by 0.4 eV, and formation energies in both HSE06 and r²SCAN by 0.2, apart from two sites in Si₃N₄. Where we compared them, HSE06's gaps of such cells lay from about 1.5 eV under measured ones (SiO₂ and AlN) to about 1 over (Nb₂O₅), so whether a level near an edge is in a real film's gap isn't settled.", "check_against_measurements": "In HSE06, eleven vertical levels in amorphous oxides were 0.9 eV from measured absorption, photoemission and detrapping energies (root mean square), which misses our bar of 0.6, though an absorption also has the attraction that these leave out. The error in a change was 1.2 eV, against 2.1 for predicting none. HSE06's thermodynamic levels in two silicate glasses failed against redox potentials in melts: under 80% of pairs were in order, and changes were worse than predicting none. A melt compensates each charge and these cells don't, and the errors follow the defect's charge, by about 1 eV for each unit.", "definitions": "A level is the Fermi level at which two relaxed charges are equal in energy, whatever barrier lies between them. A vertical level keeps the atoms of its first charge, and has no attraction between electron and hole. Each method's edges are its own highest filled and lowest empty levels of the same cell with nothing added. They can be tail states, and they and the film's own traps can lie on the miscoordinated atoms that a fast quench leaves. U is the level at which a charge gains an electron less that at which it loses one. It is given only at sites where every carrier is on or beside the defect, and the spin on the Sn changes in both steps with no bond between anions made or broken, so its mean needn't be the difference of the mean levels. A carrier counts as spread if under about half of it lies in a sphere of 15 atoms' volume. So small a cell can't hold a shallow, hydrogen-like state. A state with no unpaired electron is spin-restricted. Each method has its own state of each charge, which is the lowest that it found, except that one with a spread carrier has to be 0.7 eV lower to count, and one with a carrier trapped elsewhere 0.5 eV. Charges that weren't tried can be lower, as the film itself can trap further carriers. A bond is any contact within 0.45 Å of the covalent radii's sum that no third atom bridges at over 80°. Formation energies have the Fermi level at the method's own valence edge, and exchange atoms with grey Sn and α-Ga. They leave out what the glass itself gained, where undoing the defect shows a gain. If the Sn held all the change, its formal valence would be the charge plus 3. An atom's spin or share is that in its Voronoi cell.", "charges_tried": ["+1", "0", "−1"], "site": "5 of 6", "place_angstrom": [6.18, 3.78, 1.15], "bonds_of_the_Ga_that_was_there_in_r2scan": "O at 1.84, O at 1.85, O at 1.86, O at 1.89 Å", "the_host_cells_atoms_by_number_of_bonds_in_r2scan": {"Ga": {"4": 17, "5": 22, "6": 3}, "O": {"2": 1, "3": 54, "4": 8}}, "structure_before_relaxing_made_from_the_r2scan_host": {"lattice_angstrom": [[10.882, 0.037, -0.084], [0.038, 10.499, -0.013], [-0.081, -0.012, 10.532]], "positions_angstrom": {"Ga1": [6.39, 2.27, 8.42], "Ga2": [7.03, 3.82, 4.78], "Ga3": [2.25, 4.35, 4.91], "Ga4": [0.13, 8.71, 8.74], "Ga5": [3.5, 2.39, 10.21], "Ga6": [4.71, 9.32, 2.86], "Ga7": [4.74, 5.57, 3.38], "Ga8": [6.81, 8.85, 5.44], "Ga9": [7.49, 9.39, 2.06], "Ga10": [9.65, 9.71, 4.56], "Ga11": [5.75, 0.45, 0.28], "Ga12": [3.3, 2.16, 6.96], "Ga13": [8.71, 1.4, 6.09], "Ga14": [9.72, 4.22, 1.78], "Ga15": [8.01, 6.52, 3.33], "Ga16": [10.08, 4.19, 5.67], "Ga17": [5.25, 7.58, 8.38], "Ga18": [0.63, 6.13, 3.08], "Ga19": [3.73, 9.44, 6.24], "Ga20": [4.33, 2.37, 3.46], "Ga21": [3.18, 7.29, 1.44], "Ga22": [5.77, 1.2, 5.47], "Ga23": [9.52, 2.74, 8.77], "Ga24": [3.07, 5.84, 9.56], "Ga25": [6.02, 7.25, 0.77], "Ga26": [4.87, 4.76, 6.8], "Ga27": [2.9, 10.19, 8.76], "Ga28": [0.58, 1.2, -0.06], "Ga29": [8.49, 0.08, 9.2], "Ga30": [8.65, 1.69, 1.49], "Ga31": [2.4, 0.4, 1.94], "Ga32": [0.32, 1.85, 3.88], "Ga33": [8.45, 7.88, 9.49], "Ga34": [7.88, 5.08, 9.71], "Ga35": [0.38, 5.89, -0.16], "Ga36": [10.35, 8.97, 1.28], "Ga37": [7.83, 6.4, 6.58], "Ga38": [0.29, 7.05, 6.09], "Ga39": [1.63, 9.01, 3.83], "Ga40": [1.24, 3.59, 8.26], "Ga41": [2.48, 4.13, 1.76], "O42": [3.3, 8.77, 4.62], "O43": [4.2, 0.75, 2.54], "O44": [6.68, 0.57, 9.2], "O45": [1.09, 10.23, 9.18], "O46": [3.31, 4.25, 0.1], "O47": [1.93, 6.86, 0.17], "O48": [5.47, 10.03, 6.07], "O49": [6.59, 7.87, 9.62], "O50": [7.78, 3.4, 8.97], "O51": [6.71, 4.86, 6.34], "O52": [6.95, 1.89, 6.66], "O53": [4.81, 3.92, 2.36], "O54": [4.06, 1.87, 5.28], "O55": [8.02, 7.46, 4.92], "O56": [10.19, 2.4, 2.28], "O57": [9.59, 5.05, 0.06], "O58": [0.23, 2.86, 9.76], "O59": [0.67, 10.34, 1.18], "O60": [6.36, 7.61, 6.83], "O61": [7.96, 3.42, 1.56], "O62": [9.43, 1.32, -0.16], "O63": [10.18, 0.94, 4.99], "O64": [4.86, 3.08, 7.71], "O65": [0.5, 3.53, 4.64], "O66": [2.97, 9.03, 2.12], "O67": [3.84, 8.72, 7.99], "O68": [7.64, 7.46, 1.82], "O69": [0.21, 8.63, 5.06], "O70": [11.5, 7.93, 2.47], "O71": [10.33, 7.66, 10.18], "O72": [4.34, 5.92, 8.11], "O73": [3.88, 0.43, 10.1], "O74": [8.68, 3.15, 5.12], "O75": [9.2, 9.07, 8.25], "O76": [1.01, 7.71, 7.57], "O77": [4.12, 4.98, 5.07], "O78": [0.69, 4.83, 1.65], "O79": [2.37, 3.75, 6.66], "O80": [9.24, 1.18, 7.84], "O81": [6.21, 2.33, 4.04], "O82": [9.22, -0.9, 2.78], "O83": [6.7, 5.23, 3.6], "O84": [2.81, 5.82, 2.65], "O85": [6.5, 5.37, 0.25], "O86": [10.45, 3.56, 7.34], "O87": [1.27, 6.02, 4.84], "O88": [5.7, 9.27, 1.15], "O89": [4.94, 7.18, 2.47], "O90": [2.6, 3.2, 3.38], "O91": [2.5, 2.25, 8.68], "O92": [1.51, 0.41, 3.61], "O93": [8.66, 9.34, 0.27], "O94": [6.35, 9.35, 3.68], "O95": [9.68, 5.94, 6.08], "O96": [2.8, 0.35, 7.02], "O97": [7.14, 0.73, 1.64], "O98": [4.34, 7.11, -0.1], "O99": [8.36, 6.29, 8.43], "O100": [9.62, 5.59, 3.08], "O101": [5.41, 2.44, 10.53], "O102": [2.17, 1.97, 0.94], "O103": [1.34, 5.28, 8.9], "O104": [8.18, 10.11, 5.59], "Sn105": [6.18, 3.78, 1.15]}}, "gap_in_hse06_ev": 3.75, "gap_in_r2scan_ev": 2.52, "levels": [{"charges": "+1/0", "above_valence_edge_in_hse06_ev": 4.15, "below_conduction_edge_in_hse06_ev": -0.39, "above_valence_edge_in_r2scan_ev": 3.17, "notes_on_hse06": ["Here it lies above the conduction edge, so charge 0 is at best metastable."]}, {"charges": "0/−1", "above_valence_edge_in_hse06_ev": 3.18, "below_conduction_edge_in_hse06_ev": 0.57, "above_valence_edge_in_r2scan_ev": 2.35}, {"charges": "+1/−1", "above_valence_edge_in_hse06_ev": 3.66, "below_conduction_edge_in_hse06_ev": 0.09, "above_valence_edge_in_r2scan_ev": 2.76}], "vertical_levels": [{"from_charge": "0", "to_charge": "+1", "above_valence_edge_in_hse06_ev": 2.16, "below_conduction_edge_in_hse06_ev": 1.59}, {"from_charge": "0", "to_charge": "−1", "above_valence_edge_in_hse06_ev": 4.2, "below_conduction_edge_in_hse06_ev": -0.45, "notes_on_hse06": ["Here it lies within the conduction band."]}, {"from_charge": "−1", "to_charge": "0", "above_valence_edge_in_hse06_ev": 1.92, "below_conduction_edge_in_hse06_ev": 1.84}], "u_by_charge_in_hse06_ev": {"0": -0.97}, "states_in_hse06": [{"charge": "+1", "unpaired_electrons": 0, "lowest_of_the_charges_tried_at_fermi_levels": "below 3.66 eV", "formation_energy_in_r2scan_ev": -0.49, "correction_included_in_hse06_ev": 0.24, "bonds_of_the_added_Sn": "O at 1.95, O at 1.98, O at 2.03, O at 2.04, O at 2.20, O at 2.36 Å", "unpaired_electrons_tried_in_either_method": [0], "starts": {"HSE06": 1, "r²SCAN": 7}, "largest_force_ev_per_angstrom": 0.03, "relaxed_positions_of_atoms_that_moved_over_0.15_angstrom": {"Ga1": [6.59, 2.19, 8.04], "Ga2": [6.96, 3.68, 4.84], "Ga7": [4.54, 5.78, 3.52], "Ga12": [3.46, 2.1, 6.95], "Ga20": [4.12, 2.4, 3.47], "Ga21": [3.0, 7.39, 1.38], "Ga22": [5.82, 0.9, 4.97], "Ga30": [8.84, 1.62, 1.45], "Ga41": [2.53, 4.27, 1.8], "O47": [1.9, 6.94, 0.02], "O48": [5.53, 10.03, 6.21], "O52": [6.87, 1.92, 6.17], "O53": [4.5, 4.13, 2.5], "O54": [4.19, 1.83, 5.22], "O55": [7.81, 7.37, 4.88], "O61": [8.17, 3.36, 1.45], "O77": [4.03, 5.08, 5.14], "O80": [8.92, 1.3, 7.78], "O81": [6.13, 2.45, 3.66], "O83": [6.74, 5.03, 3.43], "O84": [2.75, 6.02, 2.67], "O85": [6.58, 5.33, 0.46], "O89": [5.06, 7.32, 2.72], "O90": [2.43, 3.23, 3.4], "O94": [6.29, 9.78, 3.83], "O98": [4.33, 7.01, 0.12], "O101": [5.3, 2.41, 10.99], "Sn105": [6.28, 3.75, 1.7]}}, {"charge": "0", "unpaired_electrons": 1, "carriers": "on or beside the defect", "formation_energy_in_r2scan_ev": 2.69, "bonds_of_the_added_Sn": "O at 2.06, O at 2.06, O at 2.08, O at 2.26 Å", "atoms_with_most_spin": [{"atom": "Sn105", "spin": 0.35}, {"atom": "O101", "spin": 0.12, "from_the_added_atom_angstrom": 2.3, "bonds": "Ga at 1.87, Ga at 2.03, Ga at 2.04, Sn at 2.26 Å"}, {"atom": "O61", "spin": 0.12, "from_the_added_atom_angstrom": 2.1, "bonds": "Ga at 1.88, Ga at 1.90, Sn at 2.08 Å"}, {"atom": "O53", "spin": 0.1, "from_the_added_atom_angstrom": 2.1, "bonds": "Ga at 1.98, Ga at 1.98, Sn at 2.06, Ga at 2.16 Å"}], "unpaired_electrons_tried_in_either_method": [1], "starts": {"HSE06": 1, "r²SCAN": 11}, "largest_force_ev_per_angstrom": 0.014, "relaxed_positions_of_atoms_that_moved_over_0.15_angstrom": {"Ga3": [2.15, 4.47, 4.9], "Ga4": [0.06, 8.38, 8.3], "Ga6": [4.64, 9.28, 3.0], "Ga9": [7.37, 9.57, 2.21], "Ga10": [9.74, 10.04, 4.38], "Ga11": [5.69, 0.35, 0.18], "Ga18": [0.58, 6.29, 2.81], "Ga20": [4.17, 2.28, 3.57], "Ga27": [2.79, 9.91, 8.88], "Ga28": [0.41, 1.77, 0.57], "Ga30": [8.72, 1.47, 1.73], "Ga31": [2.61, 0.39, 1.66], "Ga32": [0.62, 1.98, 3.89], "Ga35": [0.44, 5.72, -0.24], "Ga36": [10.98, 8.95, 0.47], "Ga38": [0.13, 7.08, 5.67], "Ga39": [1.65, 9.11, 3.63], "O45": [1.11, 9.39, 9.36], "O53": [4.62, 3.86, 2.46], "O54": [3.94, 1.63, 5.31], "O56": [10.54, 2.41, 2.15], "O58": [0.23, 3.03, 9.82], "O59": [0.9, 10.55, 0.98], "O61": [8.18, 3.26, 2.06], "O62": [9.39, 1.46, -0.04], "O63": [10.38, 1.12, 5.05], "O64": [4.83, 3.0, 7.55], "O65": [0.39, 3.69, 4.62], "O68": [7.68, 7.71, 1.88], "O69": [0.09, 8.67, 4.66], "O70": [11.47, 8.07, 2.11], "O71": [10.38, 7.38, 9.8], "O73": [3.62, 0.28, 10.3], "O75": [9.17, 8.98, 8.02], "O76": [1.05, 7.63, 7.07], "O79": [2.26, 3.67, 6.57], "O81": [6.06, 2.37, 4.15], "O82": [9.01, -0.14, 2.72], "O85": [6.67, 5.42, 0.43], "O87": [1.25, 6.15, 4.54], "O90": [2.46, 3.17, 3.5], "O92": [1.59, 0.46, 3.43], "O93": [9.11, 9.32, 0.06], "O94": [6.3, 9.49, 3.77], "O96": [2.73, 0.24, 7.19], "O97": [7.01, 0.82, 1.46], "O100": [9.62, 5.73, 2.94], "O101": [5.28, 2.28, 10.2], "O102": [2.31, 2.23, 1.05], "O104": [8.3, 10.19, 5.52], "Sn105": [6.28, 3.58, 1.28]}}, {"charge": "−1", "unpaired_electrons": 0, "carriers": "on or beside the defect", "lowest_of_the_charges_tried_at_fermi_levels": "above 3.66 eV", "formation_energy_in_r2scan_ev": 5.04, "correction_included_in_hse06_ev": 0.0, "bonds_of_the_added_Sn": "O at 2.16, O at 2.19, O at 2.21 Å", "unpaired_electrons_tried_in_either_method": [0, 2], "starts": {"HSE06": 1, "r²SCAN": 31}, "largest_force_ev_per_angstrom": 0.027, "relaxed_positions_of_atoms_that_moved_over_0.15_angstrom": {"Ga1": [6.33, 2.14, 8.48], "Ga3": [2.1, 4.48, 4.92], "Ga4": [0.03, 8.29, 8.31], "Ga5": [3.4, 2.47, 10.12], "Ga6": [4.63, 9.3, 3.02], "Ga8": [6.89, 8.97, 5.52], "Ga9": [7.36, 9.6, 2.24], "Ga10": [9.76, 10.06, 4.4], "Ga11": [5.69, 0.32, 0.15], "Ga12": [3.17, 2.06, 6.95], "Ga18": [0.65, 6.29, 2.79], "Ga20": [4.13, 2.28, 3.58], "Ga22": [5.7, 1.28, 5.65], "Ga23": [9.46, 2.76, 8.96], "Ga25": [6.1, 7.38, 0.83], "Ga27": [2.76, 9.86, 8.9], "Ga28": [0.4, 1.76, 0.6], "Ga29": [8.65, 0.05, 9.25], "Ga30": [8.7, 1.52, 1.78], "Ga31": [2.63, 0.35, 1.6], "Ga32": [0.64, 2.0, 3.9], "Ga35": [0.44, 5.67, -0.23], "Ga36": [11.0, 8.93, 0.46], "Ga38": [0.08, 7.08, 5.65], "Ga39": [1.65, 9.12, 3.63], "O44": [6.81, 0.38, 9.18], "O45": [1.08, 9.32, 9.37], "O46": [3.46, 4.3, 0.08], "O51": [6.66, 4.88, 6.19], "O52": [7.02, 1.77, 6.79], "O53": [4.51, 3.91, 2.57], "O54": [3.88, 1.58, 5.3], "O56": [10.58, 2.41, 2.17], "O57": [9.56, 4.85, 0.06], "O59": [0.9, 10.54, 0.96], "O61": [8.23, 3.27, 2.28], "O62": [9.37, 1.49, 0.01], "O63": [10.4, 1.14, 5.09], "O64": [4.83, 2.97, 7.42], "O65": [0.32, 3.72, 4.62], "O68": [7.69, 7.77, 1.91], "O69": [0.09, 8.68, 4.67], "O70": [11.47, 8.07, 2.11], "O71": [10.34, 7.31, 9.82], "O72": [4.48, 5.85, 8.14], "O73": [3.53, 0.14, 10.37], "O75": [9.17, 8.95, 8.02], "O76": [1.02, 7.57, 7.07], "O77": [3.98, 5.09, 5.12], "O79": [2.19, 3.62, 6.56], "O80": [9.4, 1.19, 7.96], "O81": [6.01, 2.4, 4.2], "O82": [9.01, -0.1, 2.76], "O85": [6.76, 5.56, 0.5], "O86": [10.3, 3.64, 7.46], "O87": [1.23, 6.15, 4.55], "O90": [2.38, 3.14, 3.55], "O92": [1.57, 0.45, 3.42], "O93": [9.16, 9.31, 0.06], "O94": [6.28, 9.5, 3.8], "O95": [9.57, 5.94, 5.96], "O96": [2.71, 0.21, 7.22], "O97": [7.02, 0.79, 1.45], "O99": [8.22, 6.22, 8.37], "O100": [9.64, 5.78, 2.92], "O101": [5.16, 2.05, 9.97], "O102": [2.33, 2.23, 1.06], "O104": [8.32, 10.19, 5.54], "Sn105": [6.28, 3.62, 1.31]}}]}